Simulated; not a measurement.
{"material": "amorphous SiO₂/largely crystalline HfO₂ with an oxide layer of 50% Dy and 50% Ga", "family": "dipole layers between amorphous silica and largely crystalline hafnia", "design": {"dopant": "Ga", "codopant": "Dy", "share": 50}, "added_cations_1e14_per_cm2": {"Dy": 3.63, "Ga": 3.63}, "method": "Learned potentials made this structure. NEP89 quenched the two films, and PET-MAD relaxed them, and then, with every mass set to 25 u, melted the middle of the stack at 5000 K, held it at 3200 K for 4.5 ps, cooled it to 1400 K in 9 ps and then to 100 K, and relaxed it. r²SCAN in our DFT code at 500 eV (PAW, Γ point, dipole correction) then relaxed it for up to 12 steps, towards 0.12 eV/Å. Atoms tagged 0 stayed where the potentials put them, and those tagged 2 moved as one body. The undoped stacks' and crystalline oxides' values were calculated beforehand in our DFT code, with the same PAW files. A threshold shift is the vacuum step of a blank, which is the same stack with a layer of HfO₂, less this stack's. The learned potential is poor for open 4f shells, so it melted Y in place of Dy, and only the DFT relaxation tells the two apart. There Dy is trivalent, with its 4f electrons held in the core, so their levels are left out of the gap.", "check_against_measurements": "This method missed its check: for six elements, differences between mean shifts were 0.32 V off, where 0.25 was allowed and predicting no change gives 0.44. That supports a large change's direction, and not its size. The other quantities are unchecked. Measured with Dy alone, in other stacks: about −0.25 V from a 1 nm cap, of which an unknown share reached the interface (Van Elshocht et al., Journal of Vacuum Science and Technology B 27, 209, 2009). No measured shift was compared for Ga.", "limits": "There is no silicon channel, gate metal or fixed charge, and the layer was put at the interface by hand. The potentials have no explicit long-range electrostatics. PET-MAD's energies favour large dipoles more than r²SCAN's do, so it probably exaggerates differences between layers. The slab's free faces can set its gap. The melt's height is fixed by an assumed volume for each oxide, which the added thickness mostly repeats.", "note": "This is one small glass. Its step scatters from glass to glass by 0.6 to 1.2 V, depending on the layer, so only the mean of many is a prediction. A state's shares are as our DFT code divides it among the atoms, and another division would give other shares.", "caution": "Some of these results are doubtful; see the notes after them.", "zero_of_the_shifts": "The blank only adds HfO₂ to HfO₂, which should shift nothing, yet its vacuum step lies 0.26 ± 0.05 V from that of the stack with no layer, for an unknown cause. So the zero of these shifts is unsure by about that much, and those from the blank were mostly more negative than the measured ones. This layer's mean shift is negative from the blank and positive from the stack with no layer, so the calculation doesn't show which way it moves a threshold.", "threshold_shift_of_all_cells_V": {"mean": -0.204, "standard_error": 0.069, "cells": 127, "mean_from_the_stack_with_no_layer": 0.061}, "r2SCAN": {"vacuum_step_hafnia_less_silica_eV": -1.045, "slab_gap_eV": 3.954, "highest_filled_state_shares": {"Si": 0.0, "O": 0.95, "Hf": 0.05, "Ga": 0.0, "Dy": 0.0}, "lowest_empty_state_shares": {"Si": 0.08, "O": 0.55, "Hf": 0.1, "Ga": 0.25, "Dy": 0.02}, "threshold_shift_V": -0.435, "largest_force_left_eV_per_angstrom": 0.108, "dopants": {"Dy": {"effective_coordination_number": 5.44, "oxygen_bond_angstrom": 2.266, "share_of_its_oxygens_on_Si": 0.43, "share_of_its_oxygens_on_Hf": 0.7}, "Ga": {"effective_coordination_number": 4.76, "oxygen_bond_angstrom": 1.912, "share_of_its_oxygens_on_Si": 0.47, "share_of_its_oxygens_on_Hf": 0.65}}, "Si_O_Si_bridges": 41, "oxygens_on_one_Si": 14, "O_O_bonds": 0}, "structure_from_the_learned_potentials": {"cell_angstrom": [10.5, 10.5, 29.0], "elements": "Si O Si O O O O O O Si O O Si O O O Si O O O Si O O O Si O O O O O Si O Si Si Si Si Si Si O O O O O Si Si O O O Si O O Si O Si Si O O Si O Si O O O O Si O O O O O Si O O Hf O O O O O O O O Hf Hf O Hf O O Hf O O O O O O O O O Hf Hf Hf Hf Hf Hf Hf O Hf O O O O O Hf Hf Hf Hf O O O Hf O O O Hf O O O Hf O O O O O Hf Hf O O O O Hf O Hf O O O Ga O O Dy O O O O Ga Dy Dy O O O Dy Ga O Ga O", "tags": "00101001100001000111111100000101000011100011011011010110011001000110111021122122111211212121211222121211122111121121221122221122221212211212122111111111111111111111", "positions_angstrom": [[4.132, 8.754, 6.003], [2.688, 8.373, 5.302], [9.239, 8.71, 13.888], [7.721, 10.191, 6.365], [5.814, 7.128, 16.182], [3.812, 10.216, 6.611], [1.936, 1.716, 6.122], [3.833, 3.253, 10.131], [4.059, 9.686, 12.203], [5.612, 3.394, 6.715], [0.353, 2.418, 8.212], [10.269, 0.332, 6.718], [8.254, 7.881, 8.539], [9.244, 3.127, 10.308], [8.756, 3.938, 7.974], [3.432, 5.638, 8.422], [9.342, 2.672, 8.805], [2.191, 1.45, 11.0], [2.368, 7.831, 12.34], [4.874, 0.915, 10.256], [3.74, 8.274, 11.549], [5.482, 5.299, 10.296], [10.078, 1.174, 11.795], [1.572, 6.087, 10.106], [0.407, 1.832, 6.673], [3.043, 1.366, 8.391], [9.001, 9.326, 8.522], [4.945, 4.82, 6.292], [0.233, 7.231, 5.623], [8.451, 8.088, 12.627], [9.237, 6.753, 6.062], [3.369, 7.986, 9.962], [8.638, 3.799, 6.347], [2.546, 6.866, 9.046], [3.883, 5.871, 6.867], [1.753, 7.31, 6.149], [1.743, 7.534, 13.783], [8.658, 0.939, 12.586], [5.239, 1.709, 12.747], [9.83, 2.774, 5.846], [2.514, 5.866, 5.971], [5.71, 3.415, 8.32], [0.794, 3.545, 12.112], [1.045, 1.015, 15.177], [7.04, 8.724, 6.145], [6.439, 2.95, 10.791], [6.873, 4.374, 15.076], [8.46, 1.379, 8.327], [5.351, 3.762, 9.841], [0.504, 10.064, 15.727], [4.424, 7.41, 6.891], [8.462, 6.907, 11.545], [5.634, 8.903, 5.341], [5.616, 5.81, 11.838], [1.022, 1.907, 12.047], [9.16, 6.843, 7.684], [8.917, 5.226, 5.634], [3.443, 1.682, 9.933], [8.099, 7.405, 10.069], [3.354, 1.25, 6.823], [6.888, 8.104, 7.667], [9.768, 5.955, 11.692], [7.098, 3.296, 6.05], [4.581, 2.198, 6.311], [8.854, 0.055, 7.477], [1.442, 1.209, 13.53], [7.402, 0.632, 11.59], [1.863, 7.658, 7.768], [7.292, 5.842, 12.03], [4.998, 7.283, 11.928], [5.974, 1.46, 11.371], [8.114, 7.74, 5.399], [9.139, 1.527, 23.644], [8.384, 3.167, 15.429], [8.05, 5.033, 19.998], [6.33, 1.525, 23.694], [9.14, 5.029, 23.642], [7.833, 8.505, 20.036], [1.4, 3.276, 21.883], [3.895, 8.526, 23.645], [5.714, 0.309, 18.895], [10.496, 3.96, 18.981], [4.074, 8.228, 16.656], [10.434, 10.274, 23.271], [7.846, 3.768, 17.445], [9.146, 0.132, 16.539], [3.89, 1.532, 23.64], [2.898, 3.695, 14.54], [7.767, 1.527, 22.171], [7.233, 9.802, 17.243], [3.931, 6.775, 21.686], [2.504, 1.241, 15.771], [9.145, 8.528, 23.645], [4.977, 8.236, 18.525], [5.277, 5.235, 18.858], [3.887, 5.03, 23.646], [6.329, 5.025, 23.696], [3.924, 3.283, 21.685], [5.734, 0.879, 16.726], [5.184, 6.776, 23.271], [6.298, 5.218, 17.08], [2.518, 5.027, 22.169], [8.744, 3.216, 19.257], [8.838, 6.834, 19.499], [4.008, 6.81, 19.518], [6.65, 3.276, 21.882], [10.436, 6.776, 23.267], [5.032, 4.796, 12.899], [0.757, 6.087, 16.406], [7.655, 1.682, 20.134], [9.803, 4.273, 14.501], [9.176, 3.275, 21.688], [1.322, 5.242, 18.29], [1.172, 4.61, 15.135], [7.766, 5.027, 22.171], [3.774, 10.18, 19.41], [9.179, 10.275, 21.687], [1.08, 5.027, 23.692], [7.541, 1.364, 15.897], [7.744, 10.378, 19.242], [1.079, 1.525, 23.698], [6.336, 8.528, 23.697], [6.653, 10.275, 21.879], [5.179, 3.277, 23.269], [2.864, 6.83, 17.816], [7.86, 6.649, 17.717], [6.655, 6.778, 21.884], [5.187, 10.275, 23.269], [1.403, 10.277, 21.883], [3.929, 10.273, 21.688], [9.005, 1.255, 18.195], [9.179, 6.778, 21.685], [9.589, 9.239, 17.96], [2.522, 8.528, 22.171], [2.516, 1.527, 22.172], [2.943, 1.416, 19.983], [2.708, 5.049, 19.863], [1.406, 6.778, 21.877], [0.262, 8.2, 13.84], [10.43, 3.275, 23.271], [2.856, 9.575, 17.666], [7.771, 8.527, 22.172], [1.086, 8.525, 23.694], [2.87, 8.487, 20.113], [1.493, 5.907, 13.524], [1.095, 5.408, 11.684], [0.213, 6.867, 18.93], [4.979, 2.128, 15.217], [4.088, 3.276, 19.5], [4.61, 4.567, 16.26], [4.428, 2.156, 17.69], [2.6, 7.932, 15.108], [8.63, 8.497, 15.371], [4.994, 3.939, 14.486], [8.754, 3.974, 12.103], [3.898, 0.559, 13.875], [4.861, 9.905, 15.701], [8.3, 2.296, 13.417], [10.251, 1.895, 15.657], [0.944, 8.308, 17.249], [3.402, 2.884, 16.253], [1.927, 3.816, 16.992], [7.356, 8.047, 16.646], [9.014, 10.317, 13.712]]}, "structure_after_r2SCAN": {"cell_angstrom": [10.5, 10.5, 29.0], "elements": "Si O Si O O O O O O Si O O Si O O O Si O O O Si O O O Si O O O O O Si O Si Si Si Si Si Si O O O O O Si Si O O O Si O O Si O Si Si O O Si O Si O O O O Si O O O O O Si O O Hf O O O O O O O O Hf Hf O Hf O O Hf O O O O O O O O O Hf Hf Hf Hf Hf Hf Hf O Hf O O O O O Hf Hf Hf Hf O O O Hf O O O Hf O O O Hf O O O O O Hf Hf O O O O Hf O Hf O O O Ga O O Dy O O O O Ga Dy Dy O O O Dy Ga O Ga O", "tags": "00101001100001000111111100000101000011100011011011010110011001000110111021122122111211212121211222121211122111121121221122221122221212211212122111111111111111111111", "positions_angstrom": [[4.132, 8.754, 6.003], [2.688, 8.373, 5.302], [9.267, 8.463, 13.684], [7.721, 10.191, 6.365], [5.763, 6.759, 15.835], [3.812, 10.216, 6.611], [1.936, 1.716, 6.122], [3.836, 3.21, 10.153], [4.202, 9.667, 12.019], [5.612, 3.394, 6.715], [0.353, 2.418, 8.212], [10.269, 0.332, 6.718], [8.254, 7.881, 8.539], [9.254, 3.078, 10.32], [8.756, 3.938, 7.974], [3.432, 5.638, 8.422], [9.342, 2.672, 8.805], [2.217, 1.296, 10.93], [2.506, 7.794, 12.284], [4.909, 0.896, 10.165], [3.845, 8.23, 11.466], [5.462, 5.28, 10.219], [10.057, 0.919, 11.553], [1.528, 6.093, 10.058], [0.407, 1.832, 6.673], [3.043, 1.366, 8.391], [9.001, 9.326, 8.522], [4.945, 4.82, 6.292], [0.233, 7.231, 5.623], [8.387, 7.902, 12.476], [9.237, 6.753, 6.062], [3.428, 7.953, 9.903], [8.638, 3.799, 6.347], [2.546, 6.866, 9.046], [3.883, 5.871, 6.867], [1.753, 7.31, 6.149], [1.737, 7.275, 13.568], [8.662, 0.689, 12.388], [5.168, 1.8, 12.63], [9.83, 2.774, 5.846], [2.514, 5.866, 5.971], [5.71, 3.415, 8.32], [0.791, 3.314, 12.041], [0.999, 0.679, 14.988], [7.04, 8.724, 6.145], [6.471, 2.919, 10.764], [6.87, 3.953, 14.697], [8.46, 1.379, 8.327], [5.347, 3.733, 9.834], [0.464, 9.712, 15.478], [4.424, 7.41, 6.891], [8.426, 6.708, 11.43], [5.634, 8.903, 5.341], [5.588, 5.742, 11.772], [0.973, 1.677, 11.911], [9.16, 6.843, 7.684], [8.917, 5.226, 5.634], [3.464, 1.64, 9.914], [8.037, 7.292, 10.003], [3.354, 1.25, 6.823], [6.888, 8.104, 7.667], [9.713, 5.74, 11.56], [7.098, 3.296, 6.05], [4.581, 2.198, 6.311], [8.854, 0.055, 7.477], [1.349, 0.898, 13.349], [7.32, 0.469, 11.474], [1.863, 7.658, 7.768], [7.254, 5.678, 11.96], [5.096, 7.255, 11.867], [5.975, 1.415, 11.3], [8.114, 7.74, 5.399], [9.021, 1.072, 23.28], [8.365, 2.798, 15.262], [7.912, 4.592, 19.661], [6.212, 1.069, 23.33], [9.022, 4.574, 23.278], [7.739, 8.022, 19.681], [1.282, 2.82, 21.518], [3.777, 8.07, 23.281], [5.661, -0.153, 18.584], [10.362, 3.604, 18.569], [4.025, 7.876, 16.348], [10.316, 9.818, 22.907], [7.691, 3.371, 17.176], [9.104, -0.231, 16.264], [3.772, 1.076, 23.276], [2.904, 3.18, 14.16], [7.649, 1.071, 21.807], [7.207, 9.385, 16.933], [3.813, 6.319, 21.321], [2.455, 0.891, 15.581], [9.028, 8.072, 23.281], [4.915, 7.806, 18.209], [5.173, 4.827, 18.477], [3.769, 4.574, 23.282], [6.211, 4.57, 23.331], [3.807, 2.827, 21.321], [5.711, 0.467, 16.479], [5.066, 6.32, 22.907], [6.2, 4.832, 16.716], [2.4, 4.572, 21.805], [8.658, 2.782, 18.961], [8.748, 6.36, 19.154], [3.907, 6.393, 19.168], [6.532, 2.821, 21.518], [10.319, 6.321, 22.902], [4.906, 4.748, 12.776], [0.718, 5.699, 16.036], [7.555, 1.227, 19.789], [9.757, 3.962, 14.277], [9.058, 2.819, 21.324], [1.229, 4.862, 17.909], [1.182, 4.244, 14.747], [7.649, 4.571, 21.807], [3.716, 9.78, 19.093], [9.061, 9.819, 21.323], [0.962, 4.571, 23.328], [7.515, 0.984, 15.624], [7.773, 9.909, 18.935], [0.962, 1.07, 23.334], [6.218, 8.072, 23.332], [6.535, 9.82, 21.515], [5.061, 2.821, 22.905], [2.777, 6.44, 17.487], [7.82, 6.224, 17.343], [6.537, 6.322, 21.52], [5.069, 9.819, 22.905], [1.285, 9.821, 21.519], [3.812, 9.817, 21.324], [8.957, 0.92, 17.891], [9.062, 6.322, 21.321], [9.546, 8.952, 17.761], [2.404, 8.072, 21.807], [2.398, 1.071, 21.808], [2.845, 0.995, 19.65], [2.597, 4.619, 19.501], [1.288, 6.322, 21.513], [0.255, 7.918, 13.518], [10.312, 2.819, 22.907], [2.792, 9.188, 17.365], [7.653, 8.071, 21.808], [0.968, 8.069, 23.33], [2.768, 8.06, 19.755], [1.544, 5.66, 13.234], [1.011, 5.134, 11.46], [0.113, 6.472, 18.563], [4.997, 1.73, 15.035], [4.01, 2.884, 19.174], [4.564, 4.154, 15.865], [4.374, 1.734, 17.429], [2.475, 7.598, 14.961], [8.691, 8.167, 15.16], [4.977, 3.454, 14.058], [8.609, 3.832, 12.144], [3.802, 0.44, 13.693], [4.782, 9.558, 15.417], [8.307, 2.0, 13.25], [10.211, 1.562, 15.452], [0.905, 7.933, 16.987], [3.407, 2.542, 15.985], [1.881, 3.46, 16.604], [7.315, 7.645, 16.311], [9.037, 10.067, 13.517]]}, "notes_on_the_results": {"known_limit": "Where our DFT code holds a lanthanide's 4f shell in the core, it uses pslibrary's PAW files with an added f projector. That projector was set by agreement with VASP, so a repeat in VASP isn't wholly independent. "}, "run_times": ["melt and quench of 2 cells with the learned potential PET-MAD, 64 runs (164 atoms): 2,379 to 7,115 s each on 4 vCPUs (AMD EPYC, Intel Xeon).", "r²SCAN relaxation in our DFT code, 128 runs (164 atoms): 133 to 1,207 s each on 16 vCPUs (AMD EPYC, Intel Xeon).", "HSE06 single point in our DFT code, 4 runs (164 atoms): 446 to 975 s each on 16 vCPUs (AMD EPYC, Intel Xeon)."]}